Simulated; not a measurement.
{"material": "amorphous Y₀.₆Hf₀.₄O₁.₄₆N₀.₁₆ on monolayer WS₂", "family": "amorphous insulators on monolayer channels", "design": {"channel": "WS2", "host": "Y", "guest": "Hf", "share": 0.4, "nitrogen": 0.1}, "what": "one cell of amorphous Y₀.₆Hf₀.₄O₁.₄₆N₀.₁₆", "formula": "Hf15Y22N6O54", "method": "Quenched from the melt with the learned potential PET-MAD, which also gave the vibrations, and relaxed with its cell in r²SCAN (our DFT code). The gap with vibrations is from one snapshot, so its difference from the gap at rest is noisy. A gap is at Γ. It passes over one filled level for every 20 anions, and up to as many empty ones that are spread over fewer than ten atoms. The optical permittivity is from r²SCAN in VASP.", "check_against_measurements": {"summary": "This method failed its check, against 20 barriers for holes by photoemission on MoS₂ and WS₂ of one or more layers. A change of insulator was 1.31 eV off (root mean square), where 0.5 was allowed and predicting no change gives 1.28. The values were 1.0 eV off, and the worst, one each of TiO₂ and ZnO, 2.5 eV. Three changes of channel on silica were 0.95 eV off, against 0.57. Six conduction edges by internal photoemission were from 0.4 eV too low to 1.4 eV too high. These figures are from before hydrogen was tethered to the anions in the melt. The channel's gap, which the barrier for electrons subtracts, is unchecked, as are the density, the permittivity and the bonds.", "properties": {}}, "caveats": ["By our own rule, a cell is partly crystallised if its cations' strongest Bragg peak is over half a perfect crystal's. Glassy ones have 0.15 to 0.4 of it, and some lie between.", "The hybrid's gaps of these glasses can miss those of real films by about 2 eV either way. Silica's is 9.9 eV against a measured 8.9 (Afanas'ev and Stesmans, 2000)."], "quench_ps": 14.1, "partly_crystallised": false, "density_g_cm3": 6.843, "optical_permittivity_zz": 4.252, "gap_ev": {"r2scan": 3.623, "hse06": 4.498, "dielectric_dependent_pbe0": 5.116, "dielectric_dependent_pbe0_with_vibrations": 4.818}, "cations": {"Hf": {"anions_around": 6.0, "median_bond_angstrom": 2.111}, "Y": {"anions_around": 6.5, "median_bond_angstrom": 2.315}}, "largest_force_left_ev_angstrom": 0.047, "structure_from_learned_potential": {"lattice_angstrom": [[11.079, 0.0, 0.0], [0.0, 11.079, 0.0], [0.0, 0.0, 11.079]], "sites_fractional": [["Hf", 0.4377, 0.7481, 0.1102], ["O", 0.8845, 0.3752, 0.4868], ["Hf", 0.591, 0.5981, 0.9171], ["O", 0.7839, 0.112, 0.314], ["O", 0.5754, 0.1365, 0.1751], ["O", 0.0986, 0.5521, 0.5025], ["Hf", 0.2174, 0.2299, 0.6334], ["Hf", 0.5847, 0.854, 0.7756], ["Y", 0.6605, 0.019, 0.0328], ["Hf", 0.9231, 0.2437, 0.6008], ["Y", 0.406, 0.9648, 0.5575], ["Y", 0.6523, 0.2922, 0.7763], ["Y", 0.256, 0.4581, 0.4114], ["O", 0.2281, 0.1336, 0.8053], ["O", 0.183, 0.5323, 0.8578], ["O", 0.7369, 0.8803, 0.8758], ["Y", 0.0324, 0.5369, 0.6918], ["O", 0.31, 0.875, 0.1773], ["Hf", 0.0308, 0.9819, 0.4828], ["O", 0.4853, 0.7695, 0.9315], ["O", 0.6958, 0.4528, 0.8874], ["N", 0.5609, 0.8851, 0.1512], ["O", 0.027, 0.631, 0.1779], ["O", 0.439, 0.5053, 0.4575], ["Y", 0.7854, 0.757, 0.5495], ["N", 0.658, 0.9161, 0.6186], ["Y", 0.9327, 0.0437, 0.1913], ["Y", 0.7178, 0.7656, 0.2344], ["O", 0.2011, 0.9403, 0.5594], ["Y", 0.9721, 0.2094, 0.9393], ["O", 0.4091, 0.0687, 0.9933], ["N", 0.3772, 0.7166, 0.602], ["O", 0.129, 0.4169, 0.258], ["O", 0.9462, 0.8782, 0.6194], ["O", 0.2741, 0.6677, 0.3499], ["Hf", 0.1512, 0.7612, 0.2138], ["O", 0.3924, 0.1535, 0.63], ["O", 0.8199, 0.1609, 0.0591], ["N", 0.4383, 0.546, 0.8233], ["Y", 0.178, 0.2247, 0.2638], ["Y", 0.4365, 0.2566, 0.0862], ["O", 0.0498, 0.0933, 0.3439], ["O", 0.8695, 0.0777, 0.5365], ["O", 0.2754, 0.3549, 0.0106], ["Hf", 0.7209, 0.2639, 0.2362], ["O", 0.6714, 0.1795, 0.5911], ["O", 0.8612, 0.3794, 0.2161], ["Hf", 0.3239, 0.4115, 0.8412], ["O", 0.7658, 0.66, 0.0357], ["O", 0.6243, 0.3644, 0.1141], ["Y", 0.2887, 0.7074, 0.8325], ["O", 0.305, 0.3897, 0.6611], ["O", 0.3753, 0.359, 0.2568], ["O", 0.3235, 0.1154, 0.2018], ["O", 0.5248, 0.0822, 0.4147], ["O", 0.4636, 0.2804, 0.8634], ["O", 0.0588, 0.8843, 0.1147], ["Hf", 0.445, 0.6992, 0.4266], ["O", 0.9808, 0.4054, 0.9712], ["O", 0.42, 0.9332, 0.7517], ["O", 0.5014, 0.5751, 0.0702], ["N", 0.6074, 0.4168, 0.6264], ["Y", 0.2217, 0.003, 0.0462], ["O", 0.7991, 0.6134, 0.3675], ["Y", 0.8119, 0.4659, 0.0459], ["Y", 0.804, 0.0182, 0.7349], ["Y", 0.9005, 0.8166, 0.981], ["O", 0.2579, 0.6689, 0.0799], ["Hf", 0.4991, 0.5674, 0.6461], ["Y", 0.9644, 0.5049, 0.3349], ["O", 0.6125, 0.0805, 0.8348], ["Hf", 0.459, 0.0006, 0.2509], ["O", 0.0619, 0.3369, 0.6803], ["Hf", 0.7288, 0.4819, 0.5002], ["O", 0.8111, 0.9045, 0.1183], ["Hf", 0.4168, 0.104, 0.8208], ["O", 0.623, 0.6792, 0.747], ["O", 0.2118, 0.8759, 0.8986], ["Y", 0.1793, 0.7372, 0.5249], ["N", 0.6477, 0.3641, 0.3719], ["O", 0.0678, 0.119, 0.6123], ["O", 0.6138, 0.646, 0.5105], ["O", 0.8519, 0.5795, 0.6214], ["O", 0.0821, 0.1446, 0.0922], ["O", 0.9604, 0.9965, 0.8691], ["Y", 0.5268, 0.4774, 0.2509], ["O", 0.4314, 0.8745, 0.3879], ["O", 0.8486, 0.2206, 0.7661], ["O", 0.2335, 0.2618, 0.4563], ["Y", 0.1439, 0.4947, 0.062], ["Y", 0.1126, 0.9445, 0.751], ["Hf", 0.7004, 0.0393, 0.4645], ["O", 0.764, 0.8774, 0.3907], ["O", 0.534, 0.6779, 0.2659], ["O", 0.0734, 0.831, 0.3753], ["O", 0.1234, 0.7243, 0.7148], ["Y", 0.513, 0.2798, 0.5001]]}, "structure_after_r2scan": {"lattice_angstrom": [[10.802, -0.214, -0.159], [-0.214, 11.231, 0.007], [-0.159, 0.007, 11.17]], "sites_fractional": [["Hf", 0.4371, 0.7471, 0.1118], ["O", 0.8864, 0.3769, 0.4995], ["Hf", 0.5913, 0.6, 0.9241], ["O", 0.7924, 0.1211, 0.3203], ["O", 0.5772, 0.1366, 0.1762], ["O", 0.0994, 0.5524, 0.5021], ["Hf", 0.2227, 0.2331, 0.63], ["Hf", 0.5618, 0.8278, 0.754], ["Y", 0.6462, 0.0207, 0.0267], ["Hf", 0.9153, 0.2335, 0.5987], ["Y", 0.4152, 0.9713, 0.5562], ["Y", 0.6546, 0.305, 0.7857], ["Y", 0.2523, 0.4607, 0.4166], ["O", 0.2273, 0.1353, 0.7985], ["O", 0.1725, 0.522, 0.8629], ["O", 0.7083, 0.8856, 0.8667], ["Y", 0.0359, 0.5277, 0.6874], ["O", 0.3076, 0.8727, 0.1757], ["Hf", 0.0379, 0.9802, 0.4746], ["O", 0.4793, 0.7652, 0.9318], ["O", 0.6959, 0.4577, 0.8997], ["N", 0.5597, 0.8868, 0.1561], ["O", 0.0229, 0.6208, 0.1798], ["O", 0.4385, 0.5101, 0.4562], ["Y", 0.7955, 0.7574, 0.5413], ["N", 0.6465, 0.9125, 0.6102], ["Y", 0.9278, 0.0489, 0.1862], ["Y", 0.7238, 0.7697, 0.2309], ["O", 0.2095, 0.9444, 0.5564], ["Y", 0.9726, 0.2154, 0.9389], ["O", 0.4149, 0.0643, 0.9914], ["N", 0.3982, 0.7261, 0.6122], ["O", 0.127, 0.4131, 0.2637], ["O", 0.9793, 0.8479, 0.5907], ["O", 0.2741, 0.6683, 0.3552], ["Hf", 0.1452, 0.7611, 0.2124], ["O", 0.4033, 0.1597, 0.6342], ["O", 0.8184, 0.1569, 0.0501], ["N", 0.4307, 0.5421, 0.8305], ["Y", 0.1872, 0.2265, 0.2615], ["Y", 0.4385, 0.2572, 0.0856], ["O", 0.0576, 0.0905, 0.3359], ["O", 0.8748, 0.0532, 0.5505], ["O", 0.2691, 0.35, 0.0138], ["Hf", 0.7164, 0.2673, 0.245], ["O", 0.6992, 0.1804, 0.5832], ["O", 0.8631, 0.3773, 0.2203], ["Hf", 0.314, 0.4069, 0.8439], ["O", 0.7629, 0.6671, 0.0338], ["O", 0.6227, 0.3693, 0.1219], ["Y", 0.2767, 0.6999, 0.8529], ["O", 0.3123, 0.402, 0.6578], ["O", 0.3758, 0.3572, 0.2535], ["O", 0.324, 0.1123, 0.1972], ["O", 0.5264, 0.0861, 0.4143], ["O", 0.4582, 0.2852, 0.8708], ["O", 0.0515, 0.8791, 0.1101], ["Hf", 0.4519, 0.704, 0.4335], ["O", 0.976, 0.4032, 0.9821], ["O", 0.4184, 0.9403, 0.7523], ["O", 0.5025, 0.5797, 0.0775], ["N", 0.6035, 0.4124, 0.6281], ["Y", 0.218, 0.0001, 0.0456], ["O", 0.8021, 0.6184, 0.3683], ["Y", 0.8155, 0.474, 0.0578], ["Y", 0.7725, 0.031, 0.7409], ["Y", 0.8873, 0.8288, 0.9687], ["O", 0.2528, 0.6696, 0.073], ["Hf", 0.4865, 0.5544, 0.6507], ["Y", 0.9623, 0.5039, 0.3407], ["O", 0.6149, 0.1099, 0.8359], ["Hf", 0.457, 0.998, 0.2511], ["O", 0.0682, 0.3302, 0.6792], ["Hf", 0.7277, 0.4852, 0.5107], ["O", 0.8031, 0.9111, 0.1084], ["Hf", 0.4187, 0.1075, 0.8206], ["O", 0.6231, 0.6624, 0.7519], ["O", 0.2007, 0.8745, 0.8976], ["Y", 0.1741, 0.7419, 0.5268], ["N", 0.6477, 0.3665, 0.376], ["O", 0.0748, 0.1242, 0.5928], ["O", 0.6187, 0.6397, 0.5172], ["O", 0.8545, 0.584, 0.6238], ["O", 0.0831, 0.1413, 0.088], ["O", 0.9505, 0.9889, 0.85], ["Y", 0.5277, 0.4831, 0.2561], ["O", 0.4323, 0.876, 0.3897], ["O", 0.8524, 0.2275, 0.7676], ["O", 0.2564, 0.2633, 0.4558], ["Y", 0.1449, 0.4896, 0.0705], ["Y", 0.113, 0.9435, 0.744], ["Hf", 0.707, 0.0366, 0.4607], ["O", 0.7766, 0.8823, 0.3852], ["O", 0.5361, 0.6837, 0.2722], ["O", 0.0807, 0.8315, 0.3651], ["O", 0.1308, 0.7107, 0.7143], ["Y", 0.5079, 0.2768, 0.4944]]}, "run_times": ["r²SCAN and HSE06 on the channel in our DFT code, 2 runs (3 to 12 atoms): 22 to 28 s each on 16 vCPUs (AMD EPYC, Intel Xeon).", "melt, quench and vibrations of the glass with PET-MAD, 6 runs (97 atoms): 1,439 to 2,413 s each on 4 vCPUs (AMD EPYC).", "r²SCAN relaxation of the glass in our DFT code, 6 runs (97 atoms): 101 to 722 s each on 16 vCPUs (AMD EPYC, Intel Xeon).", "levels of the glass in our DFT code, once with HSE06 and twice with dielectric-dependent PBE0, 6 runs (97 atoms): 387 to 1,169 s each on 16 vCPUs (AMD EPYC, Intel Xeon).", "melt and quench of the film with PET-MAD, 16 runs (122 atoms): 1,320 to 3,031 s each on 4 vCPUs (AMD EPYC).", "relaxation of the sheet on the film with PET-MAD and D3, 16 runs (158 atoms): 363 to 605 s each on 4 vCPUs (AMD EPYC).", "r²SCAN+rVV10 relaxation of the stack in our DFT code, 15 runs (158 atoms): 81 to 156 s each on 16 vCPUs (AMD EPYC, Intel Xeon).", "r²SCAN+rVV10 relaxation of the stack in our DFT code, with no result as it stopped with an error, 2 runs: 309 to 461 s each on 16 vCPUs (AMD EPYC)."]}